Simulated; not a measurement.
{"formula": "LuBi3O6", "space_group": "R-3", "property": "point defect", "of": {"defect": "interstitial Lu"}, "method": {"name": "HSE06 supercell at one k-point, with the atoms held where r²SCAN left them after a search in PBEsol, and corrected for its size", "program": "VASP 6.6.1, with our DFT code for the band gap and the permittivities, and pydefect 0.10.1 for the correction", "known_error": "This sort of defect wasn't checked systematically, but donors' levels deeper than 0.1 eV were 0.3 eV from measured ones on average, and anion vacancies' 0.5 eV."}, "notes": ["Charges from +3 to +1 were calculated, in a supercell of 60 atoms whose images lie 10.3 Å apart. There, at one mean-value k-point, away from Γ, VASP relaxed nine defect structures with PBEsol, and then, with r²SCAN, the best at each charge that the defect held. A relaxation stops, often at its first step in the second functional, once it is predicted to gain under 4 meV more in the first or 8 meV in the second, and that gain is counted. One that runs out of steps may have up to 50 meV left. The size correction (after Kumagai and Oba) uses a static permittivity of 19 to 41 by axis.", "Only its likeliest places were calculated, so a lower one may have been missed. Only the nearest neighbours are listed, so longer bonds may be left out.", "In such a compound of Bi, HSE06's gap may be too wide as well as too narrow, and the levels' depths err with it.", "The remaining notes are on the crystal's structure and ground state.", "With spin–orbit coupling a gap in r²SCAN is usually too narrow, so it needn't be nearer the real one than the gap without."], "caution": "Some of these results are doubtful; see the notes after them.", "values": {"host_band_gap_eV": 3.45, "stable_charges": null, "transition_levels": [{"charges": "+3/+1", "above_valence_band_eV": 2.15, "below_conduction_band_eV": 1.3}, {"charges": "+1/0", "above_valence_band_eV": null, "below_conduction_band_eV": null}]}, "structure": {"cell": {"a": 10.336, "c": 10.951}, "sites": [["Lu", "3a", 0, 0, 0], ["Lu", "3b", 0, 0, 0.5], ["Bi", "18f", 0.0494, 0.257, 0.2058], ["O", "18f", 0.021, 0.1737, 0.869], ["O", "18f", 0.0526, 0.202, 0.3921]], "relaxed_in": "r²SCAN", "starting_structure": "a calculated one from the Materials Project"}, "ground_state": {"method": "r²SCAN", "program": "our DFT code", "energy_above_hull_meV_per_atom": 67, "magnetic_order": "none"}, "notes_on_the_results": {"notes": ["VASP then ran HSE06 on three of the defect's structures and on the perfect cell, with the atoms held. Those are the states that were stable in r²SCAN or might become so, and the hybrid hasn't tested any other charge. The valence-band top is the perfect cell's highest level, moved by r²SCAN's step from its k-point to the true top, and the gap of 3.5 eV is HSE06's by our DFT code. These values leave out spin–orbit coupling, which narrows the ground state's gap by 0.25 eV.", "The study in r²SCAN has these doubts. No charge more negative than +1 was calculated. The defect may rearrange again to take more carriers, so which of those are stable isn't known. The hybrid ran only on its structures, so a level beside a charge of 0 isn't settled here either.", "As the Fermi level rises through the gap, the defect's charge seems to go from +3 to +1, then 0. (+3/+1) lies 2.15 eV above the valence-band top and 1.30 eV below the conduction-band bottom. It takes more than one electron at once (negative U), and there the charge +2 lies 0.45 eV higher. (+1/0) isn't settled: at a charge of 0, its electron might trap itself in so polar a crystal, and no distortion that would trap it was calculated. It isn't known whether the defect can turn negative.", "Counting from the valence-band top, the study from r²SCAN's energies, in the same gap, has (+3/+1) at 2.13 eV; (+1/0) not settled. Not all of that study's levels are settled.", "At a charge of +3, it has 5 O at 2.11 to 2.31 Å, and one Bi atom has moved 0.7 Å away from it. At a charge of +1, it has 5 O at 2.11 to 2.27 Å, and one Bi atom has moved 1.4 Å away from it.", "The remaining notes are on the crystal's structure and ground state.", "Without spin–orbit coupling, a wide gap in r²SCAN of an oxide of Bi is typically within about 10% of the measured edge of absorption."]}, "run_times": {"this_property": ["Our DFT code, r²SCAN single point (20 atoms, 54 k-points): 15 s on 4 vCPUs (AMD EPYC).", "Our DFT code, HSE06 single point with band energies (20 atoms, 54 k-points, bands at 1 k-point): 2.3 min on 16 vCPUs (AMD EPYC).", "Our DFT code, r²SCAN single point with band energies (20 atoms, 54 k-points, bands at 4 k-points): 6 s on 4 vCPUs (AMD EPYC 9R45).", "Our DFT code, r²SCAN DFPT Γ-point phonons, permittivity and Born charges with their ground state (20 atoms, 54 k-points, further k-points of its own for the field's response): 3.7 min on 4 vCPUs (Intel Xeon 6975P-C).", "pydefect, finite-size charge corrections, 15 runs: 2 to 3 s each on 4 vCPUs, summing to 33 s.", "Its runs, timed or not, include those on the perfect crystal, and the semilocal search for the defect's structures."]}}